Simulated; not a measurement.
{"formula": "P2Se", "space_group": "Pm", "property": "refractive index and optical absorption", "method": {"name": "r²SCAN+rVV10 by independent particles, moved to HSE06's gap, without excitons, local fields, phonons or spin–orbit coupling", "program": "dft", "known_error": "In our tests on 54 crystals with direct gaps over 1.2 eV, it missed the refractive index measured below the gap by 3% on average, while Abbe numbers were about a quarter too high, and absorption near the edge was often only half the measured."}, "notes": ["Local fields would lower the index and the absorption most for light polarised perpendicular to its chains.", "The onsets share the error of HSE06's gap. In our tests on 150 semiconductors to which it gave 1 to 4 eV, HSE06 missed the measured gap by 0.3 eV on average, and was up to about 1 eV too narrow in ionic ones.", "Coordinates of k are in the reciprocal axes of the conventional cell."], "caution": "Some of these results are doubtful; see the notes after them.", "structure": {"cell": {"a": 5.523, "b": 3.323, "c": 8.045, "beta": 98.39}, "sites": [["P", "1a", 0, 0, 0], ["P", "1a", 0.2822, 0, 0.8255], ["P", "1b", 0.1106, 0.5, 0.1788], ["P", "1b", 0.5217, 0.5, 0.207], ["Se", "1a", 0.579, 0, 0.4062], ["Se", "1b", 0.0982, 0.5, 0.6541]], "relaxed_in": "r²SCAN+rVV10", "starting_structure": "a calculated one from the Alexandria database"}, "values": {"refractive_index_at_long_wavelengths": 2.89, "electronic_permittivity": 8.35, "refractive_index_at_589_nm": 3.32, "refractive_index_at_589_nm_by_polarisation": {"at 34° from a": 2.95, "along b": 3.46, "at 43° from c": 3.52}, "birefringence_at_long_wavelengths": 0.485, "birefringence_at_589_nm": 0.57, "abbe_number": null, "onset_of_direct_absorption_at_1_per_μm_eV": 1.93, "onset_above_band_gap_eV": 0.52, "onset_of_direct_absorption_at_10_per_μm_eV": 2.59, "direct_absorption_at_589_nm_per_μm": 1.8, "efficiency_of_an_ideal_solar_cell_0.5_μm_thick_by_direct_absorption_percent": 16.4}, "ground_state": {"method": "r²SCAN+rVV10", "program": "dft", "energy_above_hull_meV_per_atom": 69, "magnetic_order": "none"}, "notes_on_the_results": {"notes": ["Every transition is moved up by 0.50 eV, which makes the least direct gap 1.82 eV, as in HSE06. The band gap in HSE06 is 1.41 eV, and without phonons nothing is absorbed between the two.", "The transition across r²SCAN+rVV10's least direct gap, at the zone-boundary point k = (0.5, 0, −0.5), is weak: its Kane energy 2|p|²/m is 0.73 eV, as a mean over polarisations. The first transition at that point whose mean Kane energy is 1 eV or more lies 2.37 eV higher.", "Some polarisation reaches 1 per μm at 1.84 eV, and at 2.34 eV all of them do, a spread of 0.50 eV. The first polarisation lies at 46° from a and the last along b, 90° apart.", "Up to 9 eV, the mean ε₂, smoothed by 0.1 eV, has a peak of 15 at 5.3 eV.", "Light of 589 nm lies above the direct gap, so the index there is the real part of a complex one, which we haven't tested and which can change fast with the wavelength. The mean index rises by 0.4042 from 656 to 486 nm, for an Abbe number of 5.7, which doesn't count, since the crystal absorbs at or near those wavelengths.", "Sunlight (AM1.5G) offers 32.5 mA/cm² above the band gap of 1.41 eV, of which a film 500 nm thick on a mirror, with no reflection at its front, absorbs 16.3 by direct transitions. With only the radiative loss of a perfect absorber with that gap, a film's efficiency would be 16.4%. With so indirect a gap a real film also absorbs with a phonon's help, as silicon does, and could be far more efficient.", "The remaining notes are on the crystal's structure and ground state.", "At its size, the gap in r²SCAN+rVV10 is typically 20 to 40% too narrow, by our tests, and can be under half the real one."]}, "run_times": {"this_property": ["HSE06 single point with band energies (6 atoms, 120 k-points, bands at 6 k-points): 19 s on 16 vCPUs (Intel Xeon).", "r²SCAN+rVV10 single point with independent-particle optics (6 atoms, 240 k-points, 120-point k-mesh for the optics, 54 bands, k·p interpolation between the k-points): 41 s on 4 vCPUs (Intel Xeon).", "r²SCAN+rVV10 single point with independent-particle optics (6 atoms, 240 k-points, 1 k-point for the optics, 10 empty bands): 36 s on 4 vCPUs (Intel Xeon).", "Together these used 10 vCPU-minutes."]}}